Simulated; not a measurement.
{"formula": "Ag3Cu4F12", "space_group": "C2/m", "property": "orbital make-up of the electronic states", "method": {"name": "r²SCAN+U (U = 3 eV on Cu), with Löwdin's projections of the states", "program": "our DFT code", "known_error": "In our tests on eleven compounds of Cr to Ni, VASP's U, which acts on other orbitals than our DFT code's, gave the d states 1 to 9 points more of the valence edge, in one made the lowest empty state another band's, and moved the d states' centre up by up to 0.4 eV and the anion's p down by up to 0.6 in the five where those were compared, while another choice of orbitals often changes a share by 10 to 60% of itself."}, "notes": ["Our DFT code projects the states on free atoms' orbitals, made orthogonal by Löwdin's method, and our own script averages over energy, so counts and shares are approximate.", "A shell's centre is the mean energy of the middle 80% of its filled states, over all its element's atoms, and its marks are the means around their 10% and 90% points. Its count includes its share of the bonds, so a formally empty shell has one too.", "What a shell has below the lowest energy that is counted, as in the 2s bands of N, O and F, is left out, so its count can be short.", "Energies are from the Fermi level, and states are counted down to −12 eV. A shell may have gaps between its marks, so its centre is a mean and needn't be a level. Weight in a distant band can pull a mark far out, and the centre too.", "The U lowers the filled states of the shell that it acts on and raises the empty ones, so these figures depend on its size.", "Densities of states are of both spins, and are converged to about 5%, except beside narrow peaks and in dips. Those at the Fermi level are averaged over about 0.1 eV, so beside a steep edge they take in its tail.", "The rest of the states lies in shells that aren't named, such as most elements' outer s, or in no orbital, as between the atoms. Most metals' empty p shells aren't projected on, so their neighbours' counts and shares take in part of that weight.", "The remaining notes are on the crystal's structure and ground state.", "r²SCAN+U can choose the wrong magnetic order, or give one to a crystal that really has none.", "With a U, an order of the d orbitals can distort a crystal far more than it really does."], "caution": "The crystal's structure or ground state is in some doubt; see the notes after the results.", "values": {"filled_shells": {"Ag 4d": {"electrons_per_atom": 9.7, "centre_eV": -1.66, "lower_mark_eV": -4.1, "upper_mark_eV": -0.4}, "Cu 3d": {"electrons_per_atom": 9.1, "centre_eV": -3.81, "lower_mark_eV": -6.3, "upper_mark_eV": -1.9}, "F 2p": {"electrons_per_atom": 5.7, "centre_eV": -4.13, "lower_mark_eV": -6.1, "upper_mark_eV": -1.9}}, "states_at_the_fermi_level_per_eV_per_atom": 0.57, "mean_states_per_eV_per_atom_in_ranges_from_the_fermi_level": {"−1.5 to 0 eV": 0.65, "−0.3 to 0 eV": 0.54, "0 to 0.3 eV": 0.16, "0 to 1.5 eV": 0.033}, "shares_at_the_fermi_level_percent": {"Ag 4d": 65, "F 2p": 31, "Cu 3d": 2, "the rest": 2}, "states_at_the_fermi_level_per_eV_per_atom_of_its_element": {"Ag 4d": 2.37, "Cu 3d": 0.047, "F 2p": 0.28}}, "structure": {"cell": {"a": 11.233, "b": 7.587, "c": 8.033, "beta": 133.73}, "sites": [["Ag", "2a", 0, 0, 0], ["Ag", "2b", 0, 0.5, 0], ["Ag", "2c", 0, 0, 0.5], ["Cu", "4e", 0.25, 0.25, 0], ["Cu", "4f", 0.25, 0.25, 0.5], ["F", "4i", 0.2698, 0, 0.9835], ["F", "4i", 0.2957, 0, 0.5781], ["F", "8j", 0.0241, 0.2021, 0.3258], ["F", "8j", 0.1881, 0.2182, 0.1662]], "relaxed_in": "r²SCAN+U (U = 3 eV on Cu)", "starting_structure": "a calculated one from the Alexandria database"}, "ground_state": {"method": "r²SCAN+U", "program": "our DFT code", "energy_above_hull_meV_per_atom": 20, "magnetic_order": "antiferromagnetic", "kind_of_order_is_decided_in_this_method": false}, "notes_on_the_results": {"notes": ["Within 1.5 eV of the Fermi level the density of states, per eV and atom and averaged over about 0.1 eV, is highest (1.02) at −0.55 eV. It stays above half of that from −1.08 to −0.48 eV. Within 1.5 eV of the Fermi level it is lowest (0.000) at +0.95 eV.", "The remaining notes are on the crystal's structure and ground state.", "The crystal's relaxation began in space group Im-3 with 19 atoms in the primitive cell, and didn't keep that symmetry.", "The magnetic order is undecided, since the lowest states are too close to rank with confidence.", "The electrons with a U may settle in several states, and this is the lowest that a search found in this cell.", "The ground state's Fermi level lies less than 0.1 eV below a gap of about 1.8 eV, with 2 holes between them for every 38 atoms.", "The crystal comes out as a metal with its U, which suits insulators: a U favours moments, and an order of charges or orbitals that would open a gap can be missed."]}, "run_times": {"this_property": ["Our DFT code, r²SCAN+U single point with density of states (38 atoms, 5×5×5 k-mesh, 576-point k-mesh for the density of states, spin-polarised): 10 min on 16 vCPUs (AMD EPYC)."]}}